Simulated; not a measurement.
{"formula": "Ba4CoOs2O12", "space_group": "R-3m", "property": "orbital make-up of the electronic states", "method": {"name": "r²SCAN+U (U = 2.3 eV on Co), with Löwdin's projections of the states", "program": "our DFT code", "known_error": "In our tests on eleven compounds of Cr to Ni, VASP's U, which acts on other orbitals than our DFT code's, gave the d states 1 to 9 points more of the valence edge, in one made the lowest empty state another band's, and moved the d states' centre up by up to 0.4 eV and the anion's p down by up to 0.6 in the five where those were compared, while another choice of orbitals often changes a share by 10 to 60% of itself."}, "notes": ["Our DFT code projects the states on free atoms' orbitals, made orthogonal by Löwdin's method, and our own script averages over energy, so counts and shares are approximate.", "A shell's centre is the mean energy of the middle 80% of its filled states, over all its element's atoms, and its marks are the means around their 10% and 90% points. Its count includes its share of the bonds, so a formally empty shell has one too.", "What a shell has below the lowest energy that is counted, as in the 2s bands of N, O and F, is left out, so its count can be short.", "Energies are from the Fermi level, and states are counted down to −12 eV, or −17 for Ba 5p. A shell may have gaps between its marks, so its centre is a mean and needn't be a level. Weight in a distant band can pull a mark far out, and the centre too.", "The U lowers the filled states of the shell that it acts on and raises the empty ones, so these figures depend on its size.", "Densities of states are of both spins, and are converged to about 5%, except beside narrow peaks and in dips. Those at the Fermi level are averaged over about 0.1 eV, so beside a steep edge they take in its tail.", "The rest of the states lies in shells that aren't named, such as most elements' outer s, or in no orbital, as between the atoms. Most metals' empty p shells aren't projected on, so their neighbours' counts and shares take in part of that weight.", "The empty d shell of Ba is projected on for the shares, and not for the counts.", "The d shell of Ba is wide enough to take in part of the neighbours' states, so its weight at the Fermi level can be too high.", "These states are calculated without spin–orbit coupling, which would split Ba 5p and Os 5d.", "The remaining notes are on the crystal's structure and ground state.", "The magnetic orders were compared without spin–orbit coupling, which is strong on Os, and can change which is lowest.", "r²SCAN+U can choose the wrong magnetic order, or give one to a crystal that really has none."], "caution": "The crystal's structure or ground state is in some doubt; see the notes after the results.", "structure": {"cell": {"a": 5.706, "c": 27.676}, "sites": [["Ba", "6c", 0, 0, 0.1309], ["Ba", "6c", 0, 0, 0.2914], ["Co", "3a", 0, 0, 0], ["Os", "6c", 0, 0, 0.4189], ["O", "18h", 0.1566, 0.8434, 0.4548], ["O", "18h", 0.1582, 0.8418, 0.6229]], "relaxed_in": "r²SCAN+U (U = 2.3 eV on Co)", "starting_structure": "a calculated one from the Open Quantum Materials Database"}, "values": {"filled_shells": {"Ba 5p": {"electrons_per_atom": 5.9, "centre_eV": -11.9, "lower_mark_eV": -12.4, "upper_mark_eV": -10.4}, "Co 3d": {"electrons_per_atom": 7.1, "centre_eV": -3.78, "lower_mark_eV": -6.3, "upper_mark_eV": -1.4}, "Os 5d": {"electrons_per_atom": 4.8, "centre_eV": -6.43, "lower_mark_eV": -7.3, "upper_mark_eV": -2.6}, "O 2p": {"electrons_per_atom": 5.0, "centre_eV": -3.7, "lower_mark_eV": -6.8, "upper_mark_eV": -1.9}}, "states_at_the_fermi_level_per_eV_per_atom": 0.28, "mean_states_per_eV_per_atom_in_ranges_from_the_fermi_level": {"−1.5 to 0 eV": 0.13, "−0.3 to 0 eV": 0.31, "0 to 0.3 eV": 0.49, "0 to 1.5 eV": 0.35}, "shares_at_the_fermi_level_percent": {"O 2p": 47, "Os 5d": 43, "Ba 5d": 5, "Co 3d": 2, "the rest": 4}, "states_at_the_fermi_level_per_eV_per_atom_of_its_element": {"Ba 5d": 0.061, "Co 3d": 0.11, "Os 5d": 1.16, "O 2p": 0.21}}, "ground_state": {"method": "r²SCAN+U", "program": "our DFT code", "energy_above_hull_meV_per_atom": 0, "magnetic_order": "ferrimagnetic", "kind_of_order_is_decided_in_this_method": false}, "notes_on_the_results": {"notes": ["Within 1.5 eV of the Fermi level the density of states, per eV and atom and averaged over about 0.1 eV, is highest (0.72) at +0.35 eV. It stays above half of that from +0.03 to +0.88 eV. Within 1.5 eV of the Fermi level it is lowest (0.000) at the upper end of that range.", "The remaining notes are on the crystal's structure and ground state.", "The magnetic order is undecided, since the lowest states are too close to rank with confidence.", "The Co and Os ions lie on a symmetry axis and, by a rough count from the net moment, may have their d level partly filled. Uniform strains that split it led to no clearly lower state, but only parallel spins, which gained nothing by it, were started from a Jahn–Teller distortion that alternates from ion to ion. So r²SCAN+U could have missed a gap that needs such a distortion, or an order of the orbitals or charges.", "The electrons with a U may settle in several states, and this is the lowest that a search found in this cell.", "The crystal comes out as a metal with its U, which suits insulators: a U favours moments, and an order of charges or orbitals that would open a gap can be missed."]}, "run_times": {"this_property": ["Our DFT code, r²SCAN+U single point with density of states, 2 runs (19 atoms, 7×7×7 k-mesh, 14×14×14 k-mesh for the density of states, spin-polarised): 2.6 to 2.9 min each on 16 vCPUs (Intel Xeon).", "Of these, the runs added for the analysis of the shells (methods run: r²SCAN+U) used 47 vCPU-minutes.", "Of these, the runs added for the analysis of the Fermi level (methods run: r²SCAN+U) used 42 vCPU-minutes.", "A calculation may also rest on runs that weren't added for it."]}}